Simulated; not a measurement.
{"formula": "Pb2NiUS5", "space_group": "Cmc2_1", "property": "relaxed structure and formation energy", "method": {"name": "r²SCAN", "program": "dft", "known_error": "On compounds of Pa to Cm in our tests, with or without rVV10, it missed over 50 measured formation enthalpies by 0.07 to 0.08 eV per atom and 147 volumes by 2.2% on average. Its competing phases and elements may have used any of our builds. Put on one zero, their energies agreed within 0.13 meV per atom in nine of ten, but about one magnetic run in fifty ended in another state."}, "notes": ["A learned potential took the relaxation's first steps, and DFT finished it. No distortion of lower symmetry was looked for, except any that an order of spins or orbitals brings, so the crystal may be unstable against one.", "The values with spin–orbit coupling rest on a further run, with no atom moved and the spins started along c. All the others leave it out. With Pa to Cm we haven't tested the coupling's effect on the formation energy against measurement, and it can differ much between functionals and between programs.", "The hull is built from a list of measured and predicted phases of these elements, in the same method. Most of those were relaxed by a learned potential and then loosely by DFT, which in a few left the potential's cell as it was.", "In our tests the cohesive energies of 22 transition metals missed by 0.4 eV per atom on average, and a compound carries its elements' errors in proportion.", "In our tests the cohesive energies of Th to Cm missed by up to 1 eV per atom.", "Without spin–orbit coupling, which lowers free atoms of Tl, Pb, Bi and Po, the cohesive energy is too high.", "The states at the Fermi level are averaged over about 0.1 eV.", "A label such as Pb1 counts that element's sites, in the structure's order.", "Our list of phases has no other structure of this formula, so none was compared.", "A partly filled 5f shell has several states in r²SCAN, and a calculation can end in one that is up to 0.1 eV per atom above the lowest, with another gap and another ranking of the magnetic orders.", "The moments on uranium are the spins alone, without the orbital moment, which opposes the spin and is usually as large or larger. The real moments on uranium, and their order, may be quite different, or they may vanish.", "Uranium has no stable isotope, so this crystal is radioactive.", "r²SCAN puts the filled 5f levels of uranium too high and the empty ones too low, which can close a gap, and then makes its magnetic order unreliable.", "Without a U, r²SCAN can turn an insulating sulfide or selenide with moments into a metal, as r²SCAN did GaV₄S₈ in our tests, though most such metals had no gap in HSE06 either.", "r²SCAN can give a metal moments that are too large, or that the real one lacks, and can choose the wrong order."], "caution": "Some of these results are doubtful; see the notes after them.", "structure": {"cell": {"a": 4.031, "b": 17.033, "c": 12.351}, "sites": [["Pb", "4a", 0, 0.0986, 0], ["Pb", "4a", 0, 0.113, 0.3419], ["Ni", "4a", 0, 0.4377, 0.2239], ["U", "4a", 0, 0.1983, 0.6451], ["S", "4a", 0, 0.0419, 0.6424], ["S", "4a", 0, 0.2937, 0.0022], ["S", "4a", 0, 0.3103, 0.2861], ["S", "4a", 0, 0.3542, 0.6611], ["S", "4a", 0, 0.5013, 0.8871]], "relaxed_in": "r²SCAN", "before_relaxation": {"source": "a calculated one from the Alexandria database", "space_group": "Cmc2_1", "cell": {"a": 3.908, "b": 17.197, "c": 12.693}, "sites": [["Pb", "4a", 0, 0.0812, 0], ["Pb", "4a", 0, 0.1243, 0.3345], ["Ni", "4a", 0, 0.4274, 0.2346], ["U", "4a", 0, 0.1988, 0.6438], ["S", "4a", 0, 0.0488, 0.6486], ["S", "4a", 0, 0.2907, 0.0039], ["S", "4a", 0, 0.3029, 0.282], ["S", "4a", 0, 0.3514, 0.6624], ["S", "4a", 0, 0.498, 0.8818]]}}, "values": {"formation_energy_eV_per_atom": -0.968, "energy_above_hull_meV_per_atom": 46, "cohesive_energy_eV_per_atom": 4.36, "band_gap_eV": 0.0, "states_at_fermi_level_per_eV_per_atom": 0.39, "unenhanced_sommerfeld_coefficient_mJ_per_K2_per_mol_of_atoms": 0.92, "density_g_per_cm3": 6.83, "volume_Å3_per_atom": 23.55, "magnetic_order": "ferrimagnetic", "kind_of_order_is_decided_in_this_method": false, "net_moment_μB_per_formula_unit": 0.0, "formation_energy_with_spin_orbit_eV_per_atom": -0.919, "band_gap_with_spin_orbit_eV": 0.0, "states_at_fermi_level_with_spin_orbit_per_eV_per_atom": 0.41, "dimensions_of_bonding": 3, "is_polar": true, "nearest_neighbours_Å": {"Ni–S": 2.27, "U–S": 2.66, "Pb–S": 2.86}, "neighbours": {"Pb1": "6 S at 2.94 to 3.32 Å [2 more S at 3.67 Å]", "Pb2": "6 S (2 at 2.86, 2 at 3.06 and 2 at 3.24 Å) [1 more S at 3.43 Å]", "Ni": "4 S (1 at 2.27, 2 at 2.28 and 1 at 2.30 Å) and 2 U at 3.22 Å [NiS₄ tetrahedron, angles 98 to 124°]", "U": "6 S (2 at 2.66, 2 at 2.67 and 2 at 2.68 Å) and 2 Ni at 3.22 Å [US₆ octahedron, angles 82 to 98°]", "S1": "2 Ni at 2.28 Å (124° apart), 1 U at 2.66 Å and 1 Pb at 2.97 Å", "S2": "2 U at 2.68 Å (97° apart) and 3 Pb (2 at 3.24 and 1 at 3.32 Å)", "S3": "1 Ni at 2.30 Å and 2 U at 2.67 Å", "S4": "1 U at 2.66 Å and 4 Pb (2 at 2.94 and 2 at 3.06 Å)", "S5": "1 Ni at 2.27 Å and 4 Pb (2 at 2.86 and 2 at 2.96 Å)"}, "shortest_distances_of_other_pairs_Å": {"Pb–Ni": 3.89}, "lowest_mixture_of_other_formulas": [{"formula": "PbU2S5", "space_group": "P2_1/c", "share_of_atoms": 0.444, "formation_energy_eV_per_atom": -1.541, "structure_is_from": "the Materials Project"}, {"formula": "PbS", "space_group": "Fm-3m", "share_of_atoms": 0.333, "formation_energy_eV_per_atom": -0.666, "structure_is_from": "the Materials Project"}, {"formula": "NiS", "space_group": "P6_3/mmc", "share_of_atoms": 0.222, "formation_energy_eV_per_atom": -0.486}], "energy_above_that_mixture_meV_per_atom": 46}, "notes_on_the_results": {"notes": ["Through its 6 S, Pb1 shares edges with 4 Pb and 2 U, and corners with 6 Pb (Pb–S–Pb 119 to 163°), 4 Ni and 1 U. Through its 6 S, Pb2 shares faces with 2 Pb, edges with 2 Pb and 1 U, and corners with 6 Pb (Pb–S–Pb 119 to 163°), 2 Ni and 4 U. Through its 4 S, Ni shares edges with 2 U, and corners with 6 Pb and 2 Ni (Ni–S–Ni 124°). Through its 6 S, U shares edges with 3 Pb, 2 Ni and 2 U, and corners with 5 Pb.", "The formation energy is relative to fcc Pb, ferromagnetic fcc Ni, α-U and orthorhombic S₈.", "The magnetic order is undecided, since the lowest states are too close to rank with confidence."]}, "run_times": {"relaxation_and_ground_state": ["The learned potential PET-OMat, first guess at the structure, which DFT may not use (18 atoms): 11 s on 4 vCPUs (AMD EPYC).", "r²SCAN single point, 2 runs (18 atoms): 41 s (96 k-points, light settings) and 1.8 min (24 k-points, spin-polarised) on 4 vCPUs (Intel Xeon).", "r²SCAN single point, 14 runs (spin-polarised, light settings): from 18 s (18 atoms, 96 k-points) to 2.6 min (36 atoms, 48 k-points) on 16 vCPUs, summing to 14 min.", "r²SCAN relaxation, 6 runs (spin-polarised): from 4.3 min (18 atoms, 120 k-points, 3 steps) to 70 min (36 atoms, 60 k-points, 14 steps) on 16 vCPUs (Intel Xeon), summing to 2.5 h.", "r²SCAN relaxation, with its SCF unconverged (18 atoms, 120 k-points, spin-polarised): 7.2 min on 16 vCPUs (Intel Xeon).", "r²SCAN single point with band energies, 2 runs (18 atoms, 192 k-points, spin-polarised): 1.7 min (bands at 26 k-points) and 2.1 min (bands at 122 k-points) on 16 vCPUs (Intel Xeon).", "r²SCAN single point with density of states (18 atoms, 81 k-points, 648-point k-mesh for the density of states, spin-polarised): 60 s on 16 vCPUs (Intel Xeon).", "r²SCAN+SOC single point with density of states (18 atoms, 81 k-points, 648-point k-mesh for the density of states): 4.5 min on 16 vCPUs (Intel Xeon).", "Together these used 48 vCPU-hours."]}}